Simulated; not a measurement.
{"formula": "VPd14Pt", "space_group": "P4/mmm", "property": "electric field gradients and quadrupole couplings", "method": {"name": "r²SCAN", "program": "our DFT code", "known_error": "These runs use our DFT code's usual PAW data, as the ground state did."}, "notes": ["The gradients are for atoms at rest. Vzz is the tensor's principal value of largest size. A coupling is the size of eQVzz/h, for the isotope's tabulated quadrupole moment Q (Stone, IAEA, INDC(NDS)-0833, 2021). A site's number counts its element's sites in the structure's order.", "Spin–orbit coupling is left out, which can move the gradients at and beside Pt. In our tests it moved some heavy elements' by next to nothing, and Bi's in Bi₂Se₃ by over half.", "We haven't compared a gradient at Pt with measurement, so the known error doesn't cover it.", "The gradients are those of the magnetic state, whose order, uneven filling of the orbitals or slight distortion can give a site a gradient or an asymmetry that the structure's symmetry forbids. Where it makes a site's atoms differ, the largest is given. An NQR line leaves out the hyperfine field of that order, which would split it.", "The remaining notes are on the crystal's structure and ground state.", "r²SCAN can give a metal moments that are too large, or that the real one lacks, and can choose the wrong order."], "caution": "Some of these results are doubtful; see the notes after them.", "values": {"sites": {"V": {"Vzz_1e21_V_per_m2": -2.27, "asymmetry": 0.0, "isotope": "51V", "quadrupole_coupling_size_MHz": 2.86, "highest_NQR_line_MHz": 0.613}, "Pd1": {"Vzz_1e21_V_per_m2": -1.58, "asymmetry": 0.0, "isotope": "105Pd", "quadrupole_coupling_size_MHz": 25.3, "highest_NQR_line_MHz": 7.58}, "Pd2": {"Vzz_1e21_V_per_m2": -2.07, "asymmetry": 0.0, "isotope": "105Pd", "quadrupole_coupling_size_MHz": 33.1, "highest_NQR_line_MHz": 9.92}, "Pd3": {"Vzz_1e21_V_per_m2": 0.61, "asymmetry": 0.6, "isotope": "105Pd", "quadrupole_coupling_size_MHz": 9.77, "highest_NQR_line_MHz": 2.76}, "Pd4": {"Vzz_1e21_V_per_m2": 5.94, "asymmetry": 0.23, "isotope": "105Pd", "quadrupole_coupling_size_MHz": 94.8, "highest_NQR_line_MHz": 28.2}, "Pd5": {"Vzz_1e21_V_per_m2": 3.13, "asymmetry": 0.08, "isotope": "105Pd", "quadrupole_coupling_size_MHz": 49.9, "highest_NQR_line_MHz": 14.9}, "Pt": {"Vzz_1e21_V_per_m2": 3.28, "asymmetry": 0.0, "Vzz_axis": "along c"}}}, "structure": {"cell": {"a": 5.52, "c": 7.8}, "sites": [["V", "1a", 0, 0, 0], ["Pd", "1b", 0, 0, 0.5], ["Pd", "1d", 0.5, 0.5, 0.5], ["Pd", "2e", 0, 0.5, 0.5], ["Pd", "2f", 0, 0.5, 0], ["Pd", "8r", 0.2471, 0.2471, 0.245], ["Pt", "1c", 0.5, 0.5, 0]], "relaxed_in": "r²SCAN", "starting_structure": "a calculated one from the Alexandria database"}, "ground_state": {"method": "r²SCAN", "program": "our DFT code", "energy_above_hull_meV_per_atom": 16, "magnetic_order": "ferrimagnetic"}, "notes_on_the_results": {"notes": ["By Löwdin's projections in our DFT code, Pt's d orbitals hold 8.97 electrons, and dxy + dx²−y² − (dxz + dyz)/2 − dz² is +0.03, with z along the axis of Vzz. These counts move charge from anions to cations, so they compare only between sites with like neighbours, and to about 0.03 electron. A positive imbalance makes Vzz more positive, but uneven p orbitals, which aren't counted, often outweigh it.", "The gradient at Pd1, Pd2, Pd3, Pd4, Pd5 and Pt is what is left of large parts that cancel. In our repeats of gradients over 0.3 × 10²¹ V/m² that passed our other checks, our DFT code's and VASP's sizes differed by over a quarter at 3 of 36 sites of Pd.", "At V, Pd1, Pd2, Pd3, Pd4 and Pd5, a coarser mesh of k-points may change the gradient by up to a quarter, or by 0.04 × 10²¹ V/m² where it is small."]}, "run_times": {"this_property": ["Our DFT code, r²SCAN single point with electric field gradients (16 atoms, 768 k-points, spin-polarised): 2.8 min on 16 vCPUs (Intel Xeon).", "Our DFT code, r²SCAN single point with electric field gradients on a coarser k-mesh as a check (16 atoms, 392 k-points, spin-polarised): 3.0 min on 4 vCPUs (Intel Xeon).", "Our DFT code, r²SCAN single point (16 atoms, 864 k-points, spin-polarised): 84 s on 16 vCPUs (AMD EPYC).", "Together these used 79 vCPU-minutes."]}}